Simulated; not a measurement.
{"formula": "Pb2NpS4", "space_group": "Pbam", "property": "band gap", "method": {"name": "HSE06, without phonons or spin–orbit coupling", "program": "dft", "known_error": "We have no test on such magnets, and in our tests on four magnetic dioxides of actinides HSE06 missed the measured gap by 0.3 eV on average."}, "notes": ["Spin–orbit coupling, which is left out, splits a partly filled f shell, and may change this gap markedly.", "Coordinates of k are in the reciprocal axes of the conventional cell.", "The remaining notes are on the crystal's structure and ground state.", "A partly filled 5f shell has several states in r²SCAN, and a calculation can end in one that is up to 0.1 eV per atom above the lowest, with another gap and another ranking of the magnetic orders.", "The ground state's moments on neptunium are the spins alone, without the orbital moments that spin–orbit coupling brings. The real moments on neptunium, and their order, may be quite different, or they may vanish.", "r²SCAN puts the filled 5f levels of neptunium too high and the empty ones too low, so the real gap may be much wider than r²SCAN's.", "r²SCAN+rVV10 can choose the wrong magnetic order, or give one to a crystal that really has none."], "caution": "The crystal's structure or ground state is in some doubt; see the notes after the results.", "structure": {"cell": {"a": 7.318, "b": 12.31, "c": 4.099}, "sites": [["Pb", "4g", 0.1074, 0.3272, 0], ["Np", "2b", 0, 0, 0.5], ["S", "4g", 0.2357, 0.0425, 0], ["S", "4h", 0.1274, 0.7969, 0.5]], "relaxed_in": "r²SCAN+rVV10", "starting_structure": "a calculated one from the Alexandria database"}, "values": {"band_gap_eV": 1.46, "gap_type": "direct", "valence_top_at": "zone-boundary point k = (0, 0, 0.5)", "conduction_bottom_at": "zone-boundary point k = (0, 0, 0.5)", "least_direct_gap_eV": 1.46, "band_gap_with_spin_orbit_eV": null}, "ground_state": {"method": "r²SCAN+rVV10", "program": "dft", "energy_above_hull_meV_per_atom": 17, "band_gap_eV": 0.71, "band_gap_with_spin_orbit_eV": 0.7, "magnetic_order": "ferromagnetic", "kind_of_order_is_decided_in_this_method": false}, "notes_on_the_results": {"notes": ["Both edges belong to the majority spin.", "The conduction bands are as low at a point near k = (0, 0, 0.37), to within 0.01 eV.", "HSE06 with spin–orbit coupling isn't set up here for magnets. The change that the coupling makes in r²SCAN+rVV10 would leave a gap of 1.45 eV, but what it does to this partly filled shell there needn't hold in HSE06.", "The remaining notes are on the crystal's structure and ground state.", "The magnetic order is undecided, since the lowest states are too close to rank with confidence.", "The gap depends on the order: in r²SCAN+rVV10 and on the same k-points, another state, with opposed spins and no net moment, has a gap that is 0.11 eV wider."]}, "run_times": {"this_property": ["HSE06 single point with band energies, 2 runs (14 atoms, 30 k-points, bands at 7 k-points, spin-polarised): 5.2 to 8.8 min each on 16 vCPUs (Intel Xeon).", "PBEsol+U single point, 2 runs (14 atoms, 6 k-points, spin-polarised): 18 to 42 s each on 4 vCPUs (Intel Xeon).", "PBEsol+U search for the lowest filling of the orbitals (14 atoms, 6 k-points, spin-polarised, light settings): 3.0 min on 4 vCPUs (Intel Xeon).", "Together these used 4.0 vCPU-hours."]}}